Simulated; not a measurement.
{"formula": "Fe(SO4)F", "space_group": "C2/c", "property": "infrared spectrum", "method": {"name": "r²SCAN+U (U = 2.5 eV on Fe), from the harmonic vibrations at Γ and the Born charges, with those charges from Berry phases, and with the electronic permittivity in HSE06", "program": "dft", "known_error": "In our tests of r²SCAN on 200 measured infrared and Raman lines of 41 crystals, half of the frequencies were within 1.6% and nine in ten within 7%, soft ones worst, but no intensity was compared with a measurement; none of those tests was on a magnet."}, "notes": ["In our tests HSE06's electronic permittivity was 5% below the measured one in MnO, and 7 to 25% below PBEsol+U's in four oxides.", "By symmetry, the optical modes are 8Ag + 10Bg, seen in Raman spectra alone; and 10Au + 11Bu, seen in infrared spectra alone.", "The lines are at their harmonic, transverse frequencies. Stability away from Γ wasn't calculated. Intensities are areas, averaged over directions and for a mole of the formula as it's written. A relative one has the largest as 100, and is null where symmetry forbids the line. Brackets give the direction of the field that is absorbed. Only the main shares of the kinetic energy are given. A line with no motion named may still stretch bonds.", "The remaining notes are on the crystal's structure and ground state.", "In our tests on oxides, the gap in r²SCAN with a U missed measured ones by 0.5 eV on average, and was about as often too wide as too narrow.", "r²SCAN+U can choose the wrong magnetic order, or give one to a crystal that really has none."], "structure": {"cell": {"a": 7.345, "b": 7.091, "c": 7.334, "beta": 119.65}, "sites": [["Fe", "4c", 0.25, 0.25, 0], ["S", "4e", 0, 0.1352, 0.25], ["O", "8f", 0.0976, 0.2592, 0.162], ["O", "8f", 0.1615, 0.0174, 0.4187], ["F", "4e", 0, 0.6665, 0.25]], "relaxed_in": "r²SCAN+U (U = 2.5 eV on Fe)", "starting_structure": "a calculated one from the Materials Project"}, "values": {"infrared_active_lines": 21, "strongest_line_cm-1": 1104, "its_intensity_km_per_mol": 1905, "total_intensity_km_per_mol": 6760, "highest_polar_longitudinal_frequency_cm-1": 1266, "lines": [{"frequency_cm-1": 91, "symmetry": "Bg", "relative_intensity": null, "raman_active": true, "kinetic_energy": "O 75%"}, {"frequency_cm-1": 117, "symmetry": "Bg", "relative_intensity": null, "raman_active": true, "kinetic_energy": "O 59%, F 23%, S 17%", "motion": "shifts SO₄ groups"}, {"frequency_cm-1": 127, "symmetry": "Bu (⊥ b)", "relative_intensity": 0, "raman_active": false, "kinetic_energy": "Fe 58%, O 32%"}, {"frequency_cm-1": 127, "symmetry": "Au (∥ b)", "relative_intensity": 0, "raman_active": false, "kinetic_energy": "O 93%", "motion": "turns SO₄ groups"}, {"frequency_cm-1": 141, "symmetry": "Ag", "relative_intensity": null, "raman_active": true, "kinetic_energy": "O 99%", "motion": "turns SO₄ groups"}, {"frequency_cm-1": 168, "symmetry": "Bu (⊥ b)", "relative_intensity": 0, "raman_active": false, "kinetic_energy": "O 47%, F 39%"}, {"frequency_cm-1": 184, "symmetry": "Bg", "relative_intensity": null, "raman_active": true, "kinetic_energy": "O 71%"}, {"frequency_cm-1": 187, "symmetry": "Bu (⊥ b)", "relative_intensity": 7, "raman_active": false, "kinetic_energy": "O 47%, Fe 43%"}, {"frequency_cm-1": 211, "symmetry": "Au (∥ b)", "relative_intensity": 3, "raman_active": false, "kinetic_energy": "F 53%, Fe 31%"}, {"frequency_cm-1": 217, "symmetry": "Bu (⊥ b)", "relative_intensity": 17, "raman_active": false, "kinetic_energy": "F 44%, Fe 35%, O 22%"}, {"frequency_cm-1": 223, "symmetry": "Au (∥ b)", "relative_intensity": 8, "raman_active": false, "kinetic_energy": "Fe 77%, O 16%"}, {"frequency_cm-1": 226, "symmetry": "Ag", "relative_intensity": null, "raman_active": true, "kinetic_energy": "O 54%, S 24%, F 22%", "motion": "shifts SO₄ groups"}, {"frequency_cm-1": 253, "symmetry": "Bg", "relative_intensity": null, "raman_active": true, "kinetic_energy": "O 50%, F 48%"}, {"frequency_cm-1": 260, "symmetry": "Bu (⊥ b)", "relative_intensity": 10, "raman_active": false, "kinetic_energy": "O 60%, Fe 39%"}, {"frequency_cm-1": 274, "symmetry": "Ag", "relative_intensity": null, "raman_active": true, "kinetic_energy": "F 77%"}, {"frequency_cm-1": 303, "symmetry": "Bg", "relative_intensity": null, "raman_active": true, "kinetic_energy": "O 79%"}, {"frequency_cm-1": 320, "symmetry": "Au (∥ b)", "relative_intensity": 13, "raman_active": false, "kinetic_energy": "Fe 70%, O 20%"}, {"frequency_cm-1": 341, "symmetry": "Bu (⊥ b)", "relative_intensity": 25, "raman_active": false, "kinetic_energy": "O 69%, Fe 26%", "motion": "stretches Fe–O"}, {"frequency_cm-1": 393, "symmetry": "Au (∥ b)", "relative_intensity": 0, "raman_active": false, "kinetic_energy": "Fe 52%, O 29%, F 18%"}, {"frequency_cm-1": 414, "symmetry": "Ag", "relative_intensity": null, "raman_active": true, "kinetic_energy": "O 99%", "motion": "bends SO₄ groups"}, {"frequency_cm-1": 421, "symmetry": "Au (∥ b)", "relative_intensity": 0, "raman_active": false, "kinetic_energy": "O 70%, Fe 25%", "motion": "bends SO₄ groups"}, {"frequency_cm-1": 469, "symmetry": "Ag", "relative_intensity": null, "raman_active": true, "kinetic_energy": "O 99%", "motion": "bends SO₄ groups"}, {"frequency_cm-1": 478, "symmetry": "Bu (⊥ b)", "relative_intensity": 26, "raman_active": false, "kinetic_energy": "F 83%, Fe 15%", "motion": "stretches Fe–F"}, {"frequency_cm-1": 488, "symmetry": "Au (∥ b)", "relative_intensity": 5, "raman_active": false, "kinetic_energy": "O 97%", "motion": "bends SO₄ groups"}, {"frequency_cm-1": 496, "symmetry": "Bg", "relative_intensity": null, "raman_active": true, "kinetic_energy": "F 90%", "motion": "stretches Fe–F"}, {"frequency_cm-1": 576, "symmetry": "Bg", "relative_intensity": null, "raman_active": true, "kinetic_energy": "O 70%, S 29%", "motion": "bends SO₄ groups"}, {"frequency_cm-1": 576, "symmetry": "Bu (⊥ b)", "relative_intensity": 0, "raman_active": false, "kinetic_energy": "O 64%, S 31%", "motion": "bends SO₄ groups"}, {"frequency_cm-1": 627, "symmetry": "Ag", "relative_intensity": null, "raman_active": true, "kinetic_energy": "O 76%, S 24%", "motion": "bends SO₄ groups"}, {"frequency_cm-1": 628, "symmetry": "Bu (⊥ b)", "relative_intensity": 1, "raman_active": false, "kinetic_energy": "O 67%, S 28%", "motion": "bends SO₄ groups"}, {"frequency_cm-1": 639, "symmetry": "Bg", "relative_intensity": null, "raman_active": true, "kinetic_energy": "O 71%, S 28%", "motion": "bends SO₄ groups"}, {"frequency_cm-1": 640, "symmetry": "Au (∥ b)", "relative_intensity": 0, "raman_active": false, "kinetic_energy": "O 72%, S 24%", "motion": "bends SO₄ groups"}, {"frequency_cm-1": 1052, "symmetry": "Ag", "relative_intensity": null, "raman_active": true, "kinetic_energy": "O 88%", "motion": "stretches S–O"}, {"frequency_cm-1": 1053, "symmetry": "Au (∥ b)", "relative_intensity": 11, "raman_active": false, "kinetic_energy": "O 96%", "motion": "stretches S–O symmetrically"}, {"frequency_cm-1": 1072, "symmetry": "Bu (⊥ b)", "relative_intensity": 59, "raman_active": false, "kinetic_energy": "O 60%, S 39%", "motion": "stretches S–O antisymmetrically"}, {"frequency_cm-1": 1074, "symmetry": "Bg", "relative_intensity": null, "raman_active": true, "kinetic_energy": "O 58%, S 42%", "motion": "stretches S–O antisymmetrically"}, {"frequency_cm-1": 1091, "symmetry": "Ag", "relative_intensity": null, "raman_active": true, "kinetic_energy": "O 70%, S 30%", "motion": "stretches S–O antisymmetrically"}, {"frequency_cm-1": 1103, "symmetry": "Au (∥ b)", "relative_intensity": 68, "raman_active": false, "kinetic_energy": "O 60%, S 40%", "motion": "stretches S–O antisymmetrically"}, {"frequency_cm-1": 1104, "symmetry": "Bu (⊥ b)", "relative_intensity": 100, "raman_active": false, "kinetic_energy": "O 56%, S 43%", "motion": "stretches S–O antisymmetrically"}, {"frequency_cm-1": 1188, "symmetry": "Bg", "relative_intensity": null, "raman_active": true, "kinetic_energy": "O 58%, S 40%", "motion": "stretches S–O antisymmetrically"}]}, "ground_state": {"method": "r²SCAN+U", "program": "dft", "energy_above_hull_meV_per_atom": 0, "magnetic_order": "antiferromagnetic"}, "notes_on_the_results": {"notes": ["The Born charges, as means over directions and each element's atoms, are 4.09 for Fe, 4.61 for S, −1.84 for O and −1.33 for F."]}, "run_times": {"this_property": ["r²SCAN+U finite-difference Γ-point phonons with their ground state (28 atoms, 48 k-points, spin-polarised): 19 min on 16 vCPUs (AMD EPYC).", "r²SCAN+U single point with Berry-phase polarisation, 22 runs (28 atoms, 4×4×4 k-mesh, spin-polarised): 70 s to 2.1 min each on 16 vCPUs (AMD EPYC), summing to 40 min.", "HSE06 single point (28 atoms, 16 k-points, spin-polarised): 3.6 min on 16 vCPUs (AMD EPYC).", "HSE06 DFPT permittivity and Born charges with their ground state (28 atoms, 16 k-points, spin-polarised): 14 min on 32 vCPUs (AMD EPYC).", "Together these used 24 vCPU-hours."]}}